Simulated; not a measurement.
{"formula": "Na3SmBr6", "space_group": "R-3", "property": "Bader charges", "method": {"name": "r²SCAN+rVV10, with Bader's analysis of the density", "program": "our DFT code", "known_error": "In our tests on ten compounds of lanthanides with 4f in the core, our DFT code's charge on the lanthanide was 0.03 to 0.08 e higher than VASP's, and no other element's differed by more."}, "notes": ["A Bader charge is not an oxidation state: in a salt it's usually smaller, and in an alloy it also counts how the atoms share the space.", "Our own script averages the atoms' charges, and gives any maximum of the density on a bond between two like atoms of a non-metal or metalloid to those atoms.", "The remaining notes are on the crystal's structure and ground state.", "Sm is calculated as trivalent, with its 4f electrons held in the core, so their moment and levels are left out. Its PAW file is pslibrary's, regenerated with an added f projector that was set by agreement with VASP.", "Sm's empty 4f level may really lie below the conduction band, and narrow the gap.", "The gap in r²SCAN+rVV10 is usually too narrow, unless a real 4f level lies inside it."], "caution": "The crystal's structure or ground state is in some doubt; see the notes after the results.", "structure": {"cell": {"a": 7.297, "c": 20.157}, "sites": [["Na", "3a", 0, 0, 0], ["Na", "6c", 0, 0, 0.3116], ["Sm", "3b", 0, 0, 0.5], ["Br", "18f", 0.0137, 0.3646, 0.252]], "relaxed_in": "r²SCAN+rVV10", "starting_structure": "a calculated one from the Open Quantum Materials Database"}, "values": {"mean_charges_e": {"Na": 0.88, "Sm": 2.04, "Br": -0.78}, "mean_basin_volumes_Å3": {"Na": 9.7, "Sm": 18.1, "Br": 42.9}}, "ground_state": {"method": "r²SCAN+rVV10", "program": "our DFT code", "energy_above_hull_meV_per_atom": 38, "magnetic_order_without_4f_moments": "none"}, "notes_on_the_results": {"notes": ["The remaining notes are on the crystal's structure and ground state.", "Another structure of this formula, one built by analogy with a form of Na₃GdBr₆, in space group R3, lies 13 meV per atom below the crystal."]}, "run_times": {"this_property": ["Our DFT code, r²SCAN+rVV10 single point with Bader charges (10 atoms, 5×5×5 k-mesh): 35 s on 4 vCPUs (AMD EPYC)."]}}